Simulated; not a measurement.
{"formula": "ScSbSe3", "space_group": "P2_1/m", "property": "self-trapping of a carrier as a small polaron", "of": {"carrier": "electron"}, "method": {"name": "r²SCAN+rVV10 supercell at one k-point, searched from several distortions in PBEsol, with the carrier's self-interaction avoided by taking its energy from an orbital of the distorted, neutral cell and its forces from a run with a twentieth of it", "program": "VASP 6.6.1, with our DFT code for the permittivities", "known_error": "In 34 cases in oxides and halides, of which only three were free holes, it agreed with measurement on whether a carrier traps itself."}, "notes": ["A starting distortion around a single atom was calculated for Sc and Sb, and for no other element.", "Only a few of the crystal's bonds and sites were distorted, so a trap elsewhere isn't ruled out.", "The values leave out spin–orbit coupling.", "The remaining notes are on the crystal's structure and ground state.", "Without spin–orbit coupling, a narrow gap in r²SCAN+rVV10 of a compound of Sb, Te, Hg or Tl can be too wide as well as too narrow."], "values": {"trapping_energy_eV": 0.0}, "structure": {"cell": {"a": 7.007, "b": 3.888, "c": 9.657, "beta": 89.94}, "sites": [["Sc", "2e", 0.0688, 0.25, 0.326], ["Sb", "2e", 0.4195, 0.25, 0.7017], ["Se", "2e", 0.0876, 0.25, 0.8323], ["Se", "2e", 0.397, 0.25, 0.1587], ["Se", "2e", 0.7772, 0.25, 0.5095]], "relaxed_in": "r²SCAN+rVV10", "starting_structure": "a calculated one from the Alexandria database"}, "ground_state": {"method": "r²SCAN+rVV10", "program": "our DFT code", "energy_above_hull_meV_per_atom": 27, "magnetic_order": "none"}, "notes_on_the_results": {"notes": ["The supercell has 50 atoms, and its images lie 10.5 Å apart. In that cell, at one mean-value k-point, away from Γ, VASP relaxed five starting distortions with PBEsol, in which none bound the electron, and then the likeliest of them with r²SCAN+rVV10. In r²SCAN+rVV10, at that k-point, the undistorted cell's lowest empty orbital is 66% on Sc, 19% on Sb and 15% on Se, counting only what lies within spheres about the atoms, which would miss much of it if it is s-like.", "No self-trapped electron was found. From the likeliest starting structure it spread too far to count as localised in both functionals, even when the forces that it exerts on the atoms were artificially increased. So the trapping energy is given as 0. A large polaron, wider than the cell, isn't ruled out."]}, "run_times": {"this_property": ["Our DFT code, r²SCAN single point, 2 runs (10 atoms): 7 s (36 k-points) and 13 s (144 k-points) on 4 vCPUs (AMD EPYC).", "Our DFT code, r²SCAN single point with band energies (10 atoms, 96 k-points, bands at 139 k-points): 12 s on 16 vCPUs (AMD EPYC).", "Our DFT code, r²SCAN single point with band energies (10 atoms, 96 k-points, bands at 40 k-points): 18 s on 4 vCPUs (AMD EPYC).", "Our DFT code, r²SCAN DFPT Γ-point phonons, permittivity and Born charges with their ground state (10 atoms, 96 k-points, further k-points of its own for the field's response): 82 s on 16 vCPUs (AMD EPYC).", "pydefect, finite-size charge corrections: 2 s on 4 vCPUs (Intel Xeon)."]}}